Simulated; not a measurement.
{"formula": "GdGa3(BO3)4", "space_group": "R32", "property": "band gap", "method": {"name": "HSE06, without phonons or spin–orbit coupling", "program": "dft", "known_error": "In our tests on 19 crystals other than halides to which it gave over 6 eV, HSE06 missed the measured gap, mostly an edge of absorption, by 0.65 eV on average, and was usually too narrow."}, "notes": ["The least direct gap is taken within one spin.", "HSE06 with spin–orbit coupling isn't set up here for magnets.", "Coordinates of k are in the reciprocal axes of the conventional cell.", "The remaining notes are on the crystal's structure and ground state.", "r²SCAN can choose the wrong magnetic order, or give one to a crystal that really has none."], "caution": "The crystal's structure or ground state is in some doubt; see the notes after the results.", "values": {"band_gap_eV": 6.69, "gap_type": "indirect", "valence_top_at": "zone-boundary point k = (0, 1, 0.5)", "conduction_bottom_at": "Γ", "least_direct_gap_eV": 6.96, "least_direct_gap_at": "Γ", "band_gap_with_spin_orbit_eV": null}, "structure": {"cell": {"a": 9.471, "c": 7.46}, "sites": [["Gd", "3a", 0, 0, 0], ["Ga", "9d", 0.5516, 0, 0], ["B", "3b", 0, 0, 0.5], ["B", "9e", 0.4458, 0, 0.5], ["O", "9e", 0.5913, 0, 0.5], ["O", "9e", 0.8543, 0, 0.5], ["O", "18f", 0.0276, 0.2137, 0.185]], "relaxed_in": "r²SCAN", "starting_structure": "a calculated one from the Materials Project"}, "ground_state": {"method": "r²SCAN", "program": "dft", "energy_above_hull_meV_per_atom": 0, "band_gap_eV": 4.29, "magnetic_order": "ferromagnetic", "kind_of_order_is_decided_in_this_method": false}, "notes_on_the_results": {"notes": ["Both edges belong to the majority spin.", "The remaining notes are on the crystal's structure and ground state.", "The magnetic order is undecided, since the lowest states are too close to rank with confidence."]}, "run_times": {"this_property": ["HSE06 single point with band energies (20 atoms, 3×3×3 k-mesh, bands at 5 k-points, spin-polarised): 60 s on 16 vCPUs (Intel Xeon)."]}}